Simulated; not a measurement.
{"formula": "Li2GaBS4", "space_group": "I-4", "property": "refractive index and optical absorption", "method": {"name": "r²SCAN by independent particles, moved to HSE06's gap, without excitons, local fields, phonons or spin–orbit coupling", "program": "dft", "known_error": "In our tests on 54 crystals with direct gaps over 1.2 eV, it missed the refractive index measured below the gap by 3% on average, while Abbe numbers were about a quarter too high, and absorption near the edge was often only half the measured."}, "notes": ["The remaining notes are on the crystal's structure and ground state.", "The gap in r²SCAN is typically 20 to 30% too narrow, by our tests."], "structure": {"cell": {"a": 5.475, "c": 9.297}, "sites": [["Li", "2a", 0, 0, 0], ["Li", "2c", 0, 0.5, 0.25], ["Ga", "2b", 0, 0, 0.5], ["B", "2d", 0, 0.5, 0.75], ["S", "8g", 0.2021, 0.283, 0.6356]], "relaxed_in": "r²SCAN", "starting_structure": "a calculated one from the Alexandria database"}, "values": {"refractive_index_at_long_wavelengths": 2.21, "electronic_permittivity": 4.9, "refractive_index_at_589_nm": 2.29, "refractive_index_at_589_nm_by_polarisation": {"across c": 2.29, "along c": 2.3}, "birefringence_at_long_wavelengths": 0.009, "birefringence_at_589_nm": 0.015, "abbe_number": 23, "onset_of_direct_absorption_at_1_per_μm_eV": 4.79, "onset_above_band_gap_eV": 0.76, "onset_of_direct_absorption_at_10_per_μm_eV": 4.95, "direct_absorption_at_589_nm_per_μm": 0, "efficiency_of_an_ideal_solar_cell_0.5_μm_thick_by_direct_absorption_percent": 0.0}, "ground_state": {"method": "r²SCAN", "program": "dft", "energy_above_hull_meV_per_atom": 16, "magnetic_order": "none"}, "notes_on_the_results": {"notes": ["Every transition is moved up by 0.58 eV, which makes the least direct gap 4.02 eV, as in HSE06. That is also its band gap.", "The transition across r²SCAN's least direct gap, at Γ, is forbidden or nearly so: its Kane energy 2|p|²/m is under 0.01 eV. The first transition at that point whose mean Kane energy is 1 eV or more lies 0.84 eV higher.", "Direct absorption that is under 1 per μm, but can still matter in a thick piece, begins at the least direct gap of 4.02 eV.", "The polarisations' onsets lie close together: their spread, from where one reaches 1 per μm to where all do, is 0.04 eV.", "Up to 11 eV, the mean ε₂, smoothed by 0.1 eV, has peaks of 11 at 6.6 eV and 8.4 at 7.7 eV.", "The onsets share the error of HSE06's gap. In our tests on crystals other than halides to which it gave 4 to 6 eV, HSE06 missed 14 measured band gaps by 0.4 eV on average, nearly always too narrow, and 28 edges of absorption by as much, either way."]}, "run_times": {"this_property": ["HSE06 single point with band energies (8 atoms, 32 k-points, bands at 3 k-points): 5 s on 16 vCPUs (AMD EPYC).", "r²SCAN single point with independent-particle optics (8 atoms, 5×5×5 k-mesh, 52 bands, k·p interpolation between the k-points): 11 s on 4 vCPUs (AMD EPYC).", "r²SCAN single point with independent-particle optics (8 atoms, 5×5×5 k-mesh, 1 k-point for the optics, 15 empty bands): 12 s on 4 vCPUs (Intel Xeon).", "Together these used 2.9 vCPU-minutes."]}}